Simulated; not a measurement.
{"formula": "CsNi(SCN)3", "space_group": "P2_1/c", "property": "altermagnetism and spin splitting", "method": {"name": "r²SCAN", "program": "dft", "known_error": "Its classing of a given order agreed with a second analysis for all 137 antiferromagnets in our tests, and r²SCAN overstated the largest splitting by 40% in the one metal that we set against photoemission (Yang et al., arXiv:2405.12575)."}, "notes": ["These values belong to the calculated collinear order, which may well not be the real one, and another order would have others.", "The remaining notes are on the crystal's structure and ground state.", "r²SCAN can choose the wrong magnetic order, or give one to a crystal that really has none."], "caution": "Some of these results are doubtful; see the notes after them.", "structure": {"cell": {"a": 5.548, "b": 13.429, "c": 13.211, "beta": 108.23}, "sites": [["Cs", "4e", 0.0643, 0.2237, 0.2158], ["Ni", "2a", 0, 0, 0], ["Ni", "2d", 0.5, 0, 0.5], ["C", "4e", 0.0324, 0.594, 0.0707], ["C", "4e", 0.3171, 0.5479, 0.7363], ["C", "4e", 0.4795, 0.6164, 0.4928], ["N", "4e", 0.164, 0.0602, 0.4315], ["N", "4e", 0.1944, 0.5086, 0.6582], ["N", "4e", 0.2725, 0.5859, 0.4736], ["S", "4e", 0.2317, 0.1587, 0.981], ["S", "4e", 0.3029, 0.6429, 0.0731], ["S", "4e", 0.4864, 0.6066, 0.8435]], "relaxed_in": "r²SCAN", "starting_structure": "a measured one from the Crystallography Open Database"}, "values": {"is_altermagnet": true, "largest_spin_moment_within_a_sphere_μB": 1.57, "wave_type": "d", "mean_splitting_in_the_top_1_eV_of_filled_states_eV": 0.005, "mean_splitting_in_the_bottom_1_eV_of_empty_states_eV": 0.0, "largest_splitting_in_those_filled_states_eV": 0.033, "is_clearly_below_other_sorts_of_order": false, "best_other_order_less_best_altermagnet_meV_per_magnetic_atom": 0.2}, "ground_state": {"method": "r²SCAN", "program": "dft", "energy_above_hull_meV_per_atom": 197, "magnetic_order": "antiferromagnetic", "kind_of_order_is_decided_in_this_method": false}, "notes_on_the_results": {"notes": ["In the calculated order, spins are parallel out to 5.55 Å, and opposed in all of the Ni1–Ni2 pairs at 6.31 Å and in none at 7.27 Å. An element's sites are numbered as they come in the structure. The real crystal's pattern can be another.", "It is an altermagnet, of d-wave type. No translation or inversion takes one spin's atoms to the other's, but a twofold screw rotation does. So the two spins' bands are split, with a sign that changes across two surfaces through Γ. Of the orders that were searched, the best that isn't an altermagnet lies within 0.5 meV per Ni of it, which is too close to rank. That compares the best order of each sort on the structure and k-points of the search's rougher runs, and so leaves out what each gains by relaxing. An order that alternates from cell to cell is no altermagnet. For each of the 7 distinct ways to double the cell, the one that is most like this order was also run, with no atom moved from this order's own relaxed structure. The lowest of those, which alternates across the (010) planes, lies within 0.5 meV per Ni of it, which is too close to rank. The energy that is given for the best other order counts the lowest of the doubled cells too.", "The splittings leave out spin–orbit coupling, and are between each band and the same band of the other spin at its k-point. A mean splitting is over a mesh of 251 k-points that is skewed to keep off the planes where symmetry allows no splitting. The largest splitting found in the top 1 eV of the filled states is 0.033 eV, between −0.53 and −0.50 eV from the valence top, at a point near k = (0.43, 0.23, −0.18). Bands are paired in order of energy, which understates a splitting where they cross. Here k is in the reciprocal axes of the conventional cell.", "The remaining notes are on the crystal's structure and ground state.", "The magnetic order is undecided, since the lowest states are too close to rank with confidence.", "The gap depends on the order: in r²SCAN and on the same k-points, another state, with a net moment of 2.0 μB per formula unit, has a gap that is 0.10 eV narrower.", "Without a U, the gap in r²SCAN of a compound with moments on an open d shell can be several times too narrow."]}, "run_times": {"this_property": ["r²SCAN single point with band energies (44 atoms, 48 k-points, bands at 125 k-points, spin-polarised): 2.8 min on 16 vCPUs (AMD EPYC).", "r²SCAN single point, 8 runs (spin-polarised): from 38 s (44 atoms, 48 k-points) to 1.8 min (88 atoms, 24 k-points) on 16 vCPUs (AMD EPYC), summing to 10 min.", "Together these used 3.4 vCPU-hours."]}}